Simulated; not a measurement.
{"series": "Knocking atoms off fluorinated α-Al₂O₃(0001), with 15.3 bridging F per nm², then modified (O replaced by 2 F: 1 in the cell, or 0.7 per nm²), along the normal", "what_changes": "the kicked atoms", "about": "These values are gathered from the members' own records, and the series may have further members that aren't given here. A pair of members is compared in the methods that have both. The methods disagree on it if two put it in opposite orders, each by more than any stated margin, and it's otherwise too close to tell if one is within that margin. Signs are counted likewise. A percentage is null where the mean size is within the margin. Agreement between methods doesn't show that they're right.", "quantities": [{"quantity": "the least kick that takes it off, in eV", "methods_and_checks": ["Molecular dynamics in r²SCAN in VASP, on few k-points, with each threshold found to within 3%. Where surfaces are compared, each has one site, chosen for its few bonds to the host, and beside a foreign atom if any is. It needn't be the easiest site. A group's atoms all get the same velocity, and the threshold for a recoil of just one of them could be quite different. A sample was searched again in other functionals. Three thresholds in r²SCAN were checked against electron-beam damage. A threshold's largest part is the energy to free an atom, which was checked by 24 elements' cohesive energies, without zero-point or spin–orbit terms. In r²SCAN those are a mean of 0.36 eV (6%) off, and the differences between elements 0.51 eV (25%), of which 94% have the right sign. The three thresholds meet the marks that were set beforehand, and those differences miss theirs, of 20%. Neither check has a surface of this sort, so it's unchecked."], "members": [{"member": "AlF from atom 102, with 3 bonds to F", "note": "AlF₂ leaves.", "r²SCAN": 17.5}, {"member": "AlF from atom 93, with 6 bonds to Al, F and O", "note": "Al₂F₆ leaves. Its own record lists doubts.", "r²SCAN": 13.6}, {"member": "F from atom 126, with 1 bond to Al", "r²SCAN": 8.16}, {"member": "O from atom 88, with 3 bonds to Al", "note": "It probably has to squeeze past another atom.", "r²SCAN": 24.4}]}, {"quantity": "the frozen removal energy, in eV", "methods_and_checks": ["In VASP, on few k-points. The energy to take the kicked atoms far away with every atom frozen, theirs and the slab's, as single points on the r²SCAN structure. The slab and the free atoms are each neutral, and each the lowest that a few starting spins led to. The other methods start from r²SCAN's electronic states, and only rVV10 has long-range dispersion. Nothing relaxes, so it's more than a desorption energy. It can't be measured."], "members": [{"member": "AlF from atom 102, with 3 bonds to F", "r²SCAN": 13.19, "r²SCAN+rVV10": 13.34, "PBEsol": 12.27, "RPBE": 11.23, "HSE06": 13.59}, {"member": "AlF from atom 93, with 6 bonds to Al, F and O", "note": "Its own record lists doubts.", "r²SCAN": 14.65, "r²SCAN+rVV10": 14.93, "PBEsol": 13.69, "RPBE": 11.92, "HSE06": 14.79}, {"member": "F from atom 126, with 1 bond to Al", "r²SCAN": 7.04, "r²SCAN+rVV10": 7.06, "PBEsol": 7.29, "RPBE": 6.8, "HSE06": 6.86}, {"member": "O from atom 88, with 3 bonds to Al", "r²SCAN": 10.27, "r²SCAN+rVV10": 10.38, "PBEsol": 10.26, "RPBE": 9.23, "HSE06": 9.8}], "agreement": {"margin": 0.1, "all methods": {"on_each_member's_sign": {"agree": 4, "disagree": 0}, "on_each_pair's_order": {"agree": 6, "disagree": 0}}, "r²SCAN+rVV10 against r²SCAN": {"on_each_member's_sign": {"agree": 4, "disagree": 0}, "on_each_pair's_order": {"agree": 6, "disagree": 0}, "mean_difference": 0.14, "mean_absolute_difference_as_percent_of_the_mean_size": 1.2, "mean_absolute_difference_in_changes_between_members_as_percent_of_their_mean_size": 3.2}, "PBEsol against r²SCAN": {"on_each_member's_sign": {"agree": 4, "disagree": 0}, "on_each_pair's_order": {"agree": 6, "disagree": 0}, "mean_difference": -0.41, "mean_absolute_difference_as_percent_of_the_mean_size": 4.7, "mean_absolute_difference_in_changes_between_members_as_percent_of_their_mean_size": 17.6}, "RPBE against r²SCAN": {"on_each_member's_sign": {"agree": 4, "disagree": 0}, "on_each_pair's_order": {"agree": 6, "disagree": 0}, "mean_difference": -1.49, "mean_absolute_difference_as_percent_of_the_mean_size": 13.2, "mean_absolute_difference_in_changes_between_members_as_percent_of_their_mean_size": 32.6}, "HSE06 against r²SCAN": {"on_each_member's_sign": {"agree": 4, "disagree": 0}, "on_each_pair's_order": {"agree": 6, "disagree": 0}, "mean_difference": -0.0275, "mean_absolute_difference_as_percent_of_the_mean_size": 2.6, "mean_absolute_difference_in_changes_between_members_as_percent_of_their_mean_size": 11.4}}}]}